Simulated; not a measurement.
{"formula": "CeIrGe3", "space_group": "I4mm", "property": "electric field gradients and quadrupole couplings", "method": {"name": "r²SCAN", "program": "dft", "known_error": "These runs use the DFT code's usual PAW data, as the ground state did."}, "notes": ["The gradients are for atoms at rest. Vzz is the tensor's principal value of largest size. A coupling is the size of eQVzz/h, for the isotope's tabulated quadrupole moment Q (Stone, IAEA, INDC(NDS)-0833, 2021). A site's number counts its element's sites in the structure's order.", "Spin–orbit coupling is left out, which can move the gradients at and beside Ce and Ir. In our tests it moved some heavy elements' by next to nothing, and Bi's in Bi₂Se₃ by over half.", "The gradients are those of the magnetic state, whose order, uneven filling of the orbitals or slight distortion can give a site a gradient or an asymmetry that the structure's symmetry forbids. Where it makes a site's atoms differ, the largest is given. An NQR line leaves out the hyperfine field of that order, which would split it.", "The remaining notes are on the crystal's structure and ground state.", "r²SCAN leaves the 4f electron of trivalent Ce at the Fermi level, which can make an insulator a metal. A partly filled 4f shell has several states in r²SCAN, and a calculation can end in one that is up to 0.1 eV per atom above the lowest.", "r²SCAN can give a metal moments that are too large, or that the real one lacks, and can choose the wrong order."], "caution": "Some of these results are doubtful; see the notes after them.", "structure": {"cell": {"a": 4.419, "c": 10.062}, "sites": [["Ce", "2a", 0, 0, 0], ["Ir", "2a", 0, 0, 0.3387], ["Ge", "2a", 0, 0, 0.5767], ["Ge", "4b", 0, 0.5, 0.2346]], "relaxed_in": "r²SCAN", "starting_structure": "a calculated one from the Materials Project"}, "values": {"sites": {"Ce": {"Vzz_1e21_V_per_m2": null}, "Ir": {"Vzz_1e21_V_per_m2": -11.0, "asymmetry": 0.0, "Vzz_axis": "along c (towards a neighbouring Ge)", "isotope": "191Ir", "quadrupole_coupling_size_MHz": 218, "highest_NQR_line_MHz": 109}, "Ge1": {"Vzz_1e21_V_per_m2": -10.5, "asymmetry": 0.0, "isotope": "73Ge", "quadrupole_coupling_size_MHz": 49.9, "highest_NQR_line_MHz": 8.31}, "Ge2": {"Vzz_1e21_V_per_m2": 17.1, "asymmetry": 0.22, "isotope": "73Ge", "quadrupole_coupling_size_MHz": 81.2, "highest_NQR_line_MHz": 13.5}}}, "ground_state": {"method": "r²SCAN", "program": "dft", "energy_above_hull_meV_per_atom": 0, "magnetic_order": "antiferromagnetic"}, "notes_on_the_results": {"notes": ["In 10²¹ V/m², Vzz comes out as +0.59 (asymmetry 0.06) at Ce. That isn't given as a value, since the f shell may be partly filled, and this calculation can't be relied on for which of its orbitals are filled.", "By Löwdin's projections in the DFT code, Ir's d orbitals hold 8.08 electrons, and dxy + dx²−y² − (dxz + dyz)/2 − dz² is −0.07, with z along the axis of Vzz. These counts move charge from anions to cations, so they compare only between sites with like neighbours, and to about 0.03 electron. A positive imbalance makes Vzz more positive, but uneven p orbitals, which aren't counted, often outweigh it.", "The gradient at Ir is less sure than the known error says.", "At Ge1 and Ge2, a coarser mesh of k-points may change the gradient by up to a quarter, or by 0.04 × 10²¹ V/m² where it is small."]}, "run_times": {"this_property": ["r²SCAN single point with electric field gradients (10 atoms, 2,304 k-points, spin-polarised): 5.8 min on 16 vCPUs (Intel Xeon).", "r²SCAN single point with electric field gradients on a coarser k-mesh as a check (10 atoms, 960 k-points, spin-polarised): 2.0 min on 16 vCPUs (Intel Xeon).", "r²SCAN single point (10 atoms, 512 k-points, spin-polarised): 3.1 min on 16 vCPUs (AMD EPYC).", "Together these used 2.9 vCPU-hours."]}}